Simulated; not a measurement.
{"formula": "La4Zn2S", "space_group": "C2/m", "property": "electric field gradients and quadrupole couplings", "method": {"name": "r²SCAN", "program": "dft", "known_error": "These runs use the DFT code's usual PAW data, as the ground state did."}, "notes": ["The gradients are for atoms at rest. Vzz is the tensor's principal value of largest size. A coupling is the size of eQVzz/h, for the isotope's tabulated quadrupole moment Q (Stone, IAEA, INDC(NDS)-0833, 2021). A site's number counts its element's sites in the structure's order.", "The gradients are those of the magnetic state, whose order, uneven filling of the orbitals or slight distortion can give a site a gradient or an asymmetry that the structure's symmetry forbids. Where it makes a site's atoms differ, the largest is given. An NQR line leaves out the hyperfine field of that order, which would split it."], "caution": "Some of these results are doubtful; see the notes after them.", "structure": {"cell": {"a": 13.605, "b": 4.163, "c": 9.015, "beta": 125.69}, "sites": [["La", "4i", 0.092, 0, 0.385], ["La", "4i", 0.3287, 0, 0.9179], ["Zn", "4i", 0.3908, 0, 0.3292], ["S", "2a", 0, 0, 0]], "relaxed_in": "r²SCAN", "starting_structure": "a calculated one from the Alexandria database"}, "values": {"sites": {"La1": {"Vzz_1e21_V_per_m2": -6.3, "asymmetry": 0.46, "Vzz_axis": "along c", "isotope": "139La", "quadrupole_coupling_size_MHz": 31.4, "highest_NQR_line_MHz": 6.58}, "La2": {"Vzz_1e21_V_per_m2": 14.1, "asymmetry": 0.11, "Vzz_axis": "at 82° to its shortest bond (to S)", "isotope": "139La", "quadrupole_coupling_size_MHz": 70.4, "highest_NQR_line_MHz": 15.1}, "Zn": {"Vzz_1e21_V_per_m2": -4.64, "asymmetry": 0.21, "isotope": "67Zn", "quadrupole_coupling_size_MHz": 13.7, "highest_NQR_line_MHz": 4.07}, "S": {"Vzz_1e21_V_per_m2": 0.6, "asymmetry": 0.32, "isotope": "33S", "quadrupole_coupling_size_MHz": 1.01, "highest_NQR_line_MHz": 0.514}}}, "ground_state": {"method": "r²SCAN", "program": "dft", "energy_above_hull_meV_per_atom": 69, "magnetic_order": "antiferromagnetic", "kind_of_order_is_decided_in_this_method": false}, "notes_on_the_results": {"notes": ["At Zn and S, a coarser mesh of k-points may change the gradient by up to a quarter, or by 0.04 × 10²¹ V/m² where it is small.", "The remaining notes are on the crystal's structure and ground state.", "The magnetic order is undecided, since the lowest states are too close to rank with confidence. Only some starts reach its moments, and DFT often gives such a metal moments that the real one lacks, so this one's may not be real."]}, "run_times": {"this_property": ["r²SCAN single point with electric field gradients (14 atoms, 540 k-points, spin-polarised): 6.0 min on 16 vCPUs (Intel Xeon).", "r²SCAN single point with electric field gradients on a coarser k-mesh as a check (14 atoms, 240 k-points, spin-polarised): 3.3 min on 16 vCPUs (Intel Xeon).", "Together these used 2.5 vCPU-hours."]}}